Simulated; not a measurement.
{"material": "amorphous Hf₂Si₂O₅N₂", "defect": "Mo in place of Hf", "method": "These results are calculated by density functional theory, in the hybrid HSE06 unless a key names another functional. The film is modelled by 6 periodic cells, with no surface, which were chosen from 12 for a low energy, a wide gap and few dangling bonds. First the learned potential PET-MAD-S 1.6 quenched them from the melt at about 70 K/ps, with springs to keep hot anions from pairing. r²SCAN then aged each by keeping whichever of over 100 local disturbances lowered it, and r²SCAN+rVV10 relaxed it to zero stress. Plain r²SCAN then relaxed its atoms once more. Each site is a random Hf atom of a cell. The film only relaxes about the defect, and isn't melted or annealed with it, so an impurity that was there during growth may be bonded otherwise. Our plane-wave PAW DFT code relaxed each charge at fixed volume and spin, first in r²SCAN (500 eV) from distorted starts and from the neighbouring charges' structures, and then in HSE06 (450 eV) from the best of those, at Γ. Spin–orbit coupling and zero-point motion are left out. Charged cells have Kumagai and Oba's correction, and vertical levels that of Gake et al., both in our own code, with the film's dielectric constants from perturbation theory in r²SCAN, at Γ in one to three of its cells.", "known_error": "In our tests, mostly on vacancies, H and main-group guests in oxides and nitrides, a site's thermodynamic level in HSE06 moved by 0.05 eV in VASP at the same structures (root mean square), by 0.2 in a cell four times as large, and by 0.2 with 60% more starts, which moved a mean of six sites by 0.1. Most hardly moved, and a few by 1 eV or more. Those starts moved HSE06's vertical levels by 0.4 eV, and formation energies in both HSE06 and r²SCAN by 0.2, apart from two sites in Si₃N₄. Where we compared them, HSE06's gaps of such cells lay from about 1.5 eV under measured ones (SiO₂ and AlN) to about 1 over (Nb₂O₅), so whether a level near an edge is in a real film's gap isn't settled.", "check_against_measurements": "We found no measured level of an identified defect in an amorphous nitride. In HSE06, eleven vertical levels in amorphous oxides were 0.9 eV from measured absorption, photoemission and detrapping energies (root mean square), which misses our bar of 0.6, though an absorption also has the attraction that these leave out. The error in a change was 1.2 eV, against 2.1 for predicting none. HSE06's thermodynamic levels in two silicate glasses failed against redox potentials in melts: under 80% of pairs were in order, and changes were worse than predicting none. A melt compensates each charge and these cells don't, and the errors follow the defect's charge, by about 1 eV for each unit.", "definitions": "A level is the Fermi level at which two relaxed charges are equal in energy, whatever barrier lies between them. A vertical level keeps the atoms of its first charge, and has no attraction between electron and hole. Each method's edges are its own highest filled and lowest empty levels of the same cell with nothing added. They can be tail states, and they and the film's own traps can lie on the miscoordinated atoms that a fast quench leaves. U is the level at which a charge gains an electron less that at which it loses one. It is given only at sites where every carrier is on or beside the defect, and the spin on the Mo changes in both steps with no bond between anions made or broken, so its mean needn't be the difference of the mean levels. A carrier counts as spread if under about half of it lies in a sphere of 15 atoms' volume. So small a cell can't hold a shallow, hydrogen-like state. A state with no unpaired electron is spin-restricted. Each method has its own state of each charge, which is the lowest that it found, except that one with a spread carrier has to be 0.7 eV lower to count, and one with a carrier trapped elsewhere 0.5 eV. Charges that weren't tried can be lower, as the film itself can trap further carriers. A bond is any contact within 0.45 Å of the covalent radii's sum that no third atom bridges at over 80°. Formation energies have the Fermi level at the method's own valence edge, and exchange atoms with bcc Mo and hcp Hf. They leave out what the glass itself gained, where undoing the defect shows a gain. If the Mo held all the change, its formal valence would be the charge plus 4.", "charges_tried": ["+2", "+1", "0", "−1"], "sites": 6, "levels": [{"charges": "+2/+1", "above_valence_edge_in_hse06_ev": {"mean": 1.01, "standard_deviation": 0.32, "sites": 6}, "below_conduction_edge_in_hse06_ev": {"mean": 3.38, "standard_deviation": 0.35, "sites": 6}, "above_valence_edge_by_site_in_hse06_ev": [1.48, 0.79, 0.83, 1.21, 0.6, 1.13], "above_valence_edge_in_r2scan_ev": {"mean": 0.64, "standard_deviation": 0.28, "sites": 6}}, {"charges": "+1/0", "above_valence_edge_in_hse06_ev": {"mean": 1.81, "standard_deviation": 0.41, "sites": 6}, "below_conduction_edge_in_hse06_ev": {"mean": 2.58, "standard_deviation": 0.41, "sites": 6}, "above_valence_edge_by_site_in_hse06_ev": [2.38, 1.45, 1.86, 2.17, 1.32, 1.64], "above_valence_edge_in_r2scan_ev": {"mean": 1.32, "standard_deviation": 0.39, "sites": 6}}, {"charges": "0/−1", "above_valence_edge_in_hse06_ev": {"mean": 2.83, "standard_deviation": 0.43, "sites": 6}, "below_conduction_edge_in_hse06_ev": {"mean": 1.56, "standard_deviation": 0.47, "sites": 6}, "above_valence_edge_by_site_in_hse06_ev": [3.07, 2.54, 2.99, 3.48, 2.4, 2.48], "above_valence_edge_in_r2scan_ev": {"mean": 2.25, "standard_deviation": 0.37, "sites": 6}}], "vertical_levels": [{"from_charge": "+2", "to_charge": "+1", "above_valence_edge_in_hse06_ev": {"mean": 2.18, "standard_deviation": 0.39, "sites": 6}, "below_conduction_edge_in_hse06_ev": {"mean": 2.21, "standard_deviation": 0.48, "sites": 6}, "above_valence_edge_by_site_in_hse06_ev": [2.5, 2.41, 1.69, 2.38, 1.65, 2.42]}, {"from_charge": "+1", "to_charge": "+2", "above_valence_edge_in_hse06_ev": {"mean": 0.02, "standard_deviation": 0.31, "sites": 5}, "below_conduction_edge_in_hse06_ev": {"mean": 4.41, "standard_deviation": 0.34, "sites": 5}, "above_valence_edge_by_site_in_hse06_ev": [0.49, null, -0.01, -0.01, -0.38, -0.01], "notes_on_hse06": ["At 1 of the 6 sites there is no value, as a carrier lay away from the defect, the orbital nearest the gap wasn't the defect's, the changed state wasn't found on it, or a calculation failed. The mean leaves such sites out.", "At 4 of the 6 sites it lies within the valence band."]}, {"from_charge": "+1", "to_charge": "0", "above_valence_edge_in_hse06_ev": {"mean": 2.95, "standard_deviation": 0.43, "sites": 6}, "below_conduction_edge_in_hse06_ev": {"mean": 1.43, "standard_deviation": 0.45, "sites": 6}, "above_valence_edge_by_site_in_hse06_ev": [3.41, 2.43, 3.0, 3.36, 2.44, 3.08]}, {"from_charge": "0", "to_charge": "+1", "above_valence_edge_in_hse06_ev": {"mean": 0.77, "standard_deviation": 0.41, "sites": 6}, "below_conduction_edge_in_hse06_ev": {"mean": 3.62, "standard_deviation": 0.41, "sites": 6}, "above_valence_edge_by_site_in_hse06_ev": [1.42, 0.49, 0.77, 1.05, 0.29, 0.57]}, {"from_charge": "0", "to_charge": "−1", "above_valence_edge_in_hse06_ev": {"mean": 3.86, "standard_deviation": 0.16, "sites": 5}, "below_conduction_edge_in_hse06_ev": {"mean": 0.54, "standard_deviation": 0.16, "sites": 5}, "above_valence_edge_by_site_in_hse06_ev": [4.01, 3.7, 4.01, null, 3.9, 3.68], "notes_on_hse06": ["At 1 of the 6 sites there is no value, as a carrier lay away from the defect, the orbital nearest the gap wasn't the defect's, the changed state wasn't found on it, or a calculation failed. The mean leaves such sites out."]}, {"from_charge": "−1", "to_charge": "0", "above_valence_edge_in_hse06_ev": {"mean": 1.67, "standard_deviation": 0.48, "sites": 6}, "below_conduction_edge_in_hse06_ev": {"mean": 2.71, "standard_deviation": 0.53, "sites": 6}, "above_valence_edge_by_site_in_hse06_ev": [2.19, 1.5, 1.96, 2.08, 0.95, 1.35]}], "u_by_charge_in_hse06_ev": {"+1": {"mean": 0.8, "standard_deviation": 0.2, "sites": 6}, "0": {"mean": 1.02, "standard_deviation": 0.22, "sites": 6}}, "states_in_hse06": [{"charge": "+2", "sites_where_it_is_the_lowest_of_the_charges_tried_somewhere_in_the_gap": 6, "sites_by_unpaired_electrons": {"0": 6}, "bonds_of_the_added_Mo": {"O": {"mean_number": 5.0, "mean_length_angstrom": 1.97}, "N": {"mean_number": 1.0, "mean_length_angstrom": 1.95}}, "formation_energy_in_r2scan_ev": {"mean": 3.63, "standard_deviation": 1.07, "sites": 6}}, {"charge": "+1", "sites_by_where_its_carriers_lie": {"on or beside the defect": 6}, "sites_where_it_is_the_lowest_of_the_charges_tried_somewhere_in_the_gap": 6, "sites_by_unpaired_electrons": {"1": 6}, "sites_by_element_with_most_spin": {"Mo": 6}, "spin_on_the_added_Mo_where_the_state_has_unpaired_electrons": {"mean": 0.79, "standard_deviation": 0.03, "sites": 6}, "bonds_of_the_added_Mo": {"O": {"mean_number": 4.5, "mean_length_angstrom": 1.96}, "N": {"mean_number": 1.0, "mean_length_angstrom": 1.99}}, "formation_energy_in_r2scan_ev": {"mean": 4.27, "standard_deviation": 0.85, "sites": 6}}, {"charge": "0", "sites_by_where_its_carriers_lie": {"on or beside the defect": 6}, "sites_where_it_is_the_lowest_of_the_charges_tried_somewhere_in_the_gap": 6, "sites_by_unpaired_electrons": {"2": 6}, "sites_by_element_with_most_spin": {"Mo": 6}, "spin_on_the_added_Mo_where_the_state_has_unpaired_electrons": {"mean": 1.56, "standard_deviation": 0.04, "sites": 6}, "bonds_of_the_added_Mo": {"O": {"mean_number": 4.7, "mean_length_angstrom": 2.05}, "N": {"mean_number": 1.0, "mean_length_angstrom": 2.06}}, "formation_energy_in_r2scan_ev": {"mean": 5.6, "standard_deviation": 0.5, "sites": 6}}, {"charge": "−1", "sites_by_where_its_carriers_lie": {"on or beside the defect": 6}, "sites_where_it_is_the_lowest_of_the_charges_tried_somewhere_in_the_gap": 6, "sites_by_unpaired_electrons": {"3": 6}, "sites_by_element_with_most_spin": {"Mo": 6}, "spin_on_the_added_Mo_where_the_state_has_unpaired_electrons": {"mean": 2.34, "standard_deviation": 0.07, "sites": 6}, "bonds_of_the_added_Mo": {"O": {"mean_number": 4.7, "mean_length_angstrom": 2.12}, "N": {"mean_number": 1.0, "mean_length_angstrom": 2.13}}, "formation_energy_in_r2scan_ev": {"mean": 7.84, "standard_deviation": 0.37, "sites": 6}}], "film": {"cells": 6, "atoms_in_a_cell": {"Hf": 20, "N": 20, "O": 50, "Si": 20}, "atoms_of_all_its_cells_by_number_of_bonds_in_r2scan": {"Hf": {"4": 2, "5": 24, "6": 61, "7": 29, "8": 3, "9": 1}, "N": {"3": 69, "4": 50, "5": 1}, "O": {"2": 114, "3": 172, "4": 14}, "Si": {"4": 116, "5": 4}}, "density_in_r2scan_rvv10_g_per_cm3": 6.23, "static_dielectric_constant_in_r2scan": 11.96, "electronic_dielectric_constant_in_r2scan": 3.82, "gap_in_hse06_ev": 4.39, "gap_in_r2scan_ev": 3.43, "cells_found_to_trap_one_hole_stably_with_nothing_added_in_hse06": "6 of 6", "level_of_that_hole_above_valence_edge_in_hse06_ev": {"mean": 0.72, "standard_deviation": 0.17, "sites": 6}, "cells_found_to_trap_one_electron_stably_with_nothing_added_in_hse06": "6 of 6", "level_of_that_electron_above_valence_edge_in_hse06_ev": {"mean": 3.81, "standard_deviation": 0.25, "sites": 6}}, "run_times": ["a batch of r²SCAN relaxations in our DFT code, 87 runs (110 atoms): 11 to 918 s each on 16 vCPUs (AMD EPYC, Intel Xeon).", "a batch of HSE06 relaxations in our DFT code, 41 runs (110 atoms): 49 to 718 s each on 16 vCPUs (AMD EPYC).", "a batch of HSE06 single points in our DFT code, 6 runs (110 atoms): 467 to 636 s each on 16 vCPUs (AMD EPYC)."]}